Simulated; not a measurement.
{"formula": "Pd2CuZn9", "space_group": "P-1", "property": "orbital make-up of the electronic states", "method": {"name": "r²SCAN, with Löwdin's projections of the states", "program": "our DFT code", "known_error": "In our tests on 61 crystals, our DFT code and VASP agreed within 0.05 eV on a centre and 1 point on a share nine times in ten, but another choice of orbitals often changes a share by 10 to 60% of itself, and typically moves a centre by 0.1 eV, or by 0.3 for an early metal's d and 0.7 for a metal's p."}, "notes": ["Our DFT code projects the states on free atoms' orbitals, made orthogonal by Löwdin's method, and our own script averages over energy, so counts and shares are approximate.", "A shell's centre is the mean energy of the middle 80% of its filled states, over all its element's atoms, and its marks are the means around their 10% and 90% points. Its count includes its share of the bonds, so a formally empty shell has one too.", "In our tests against measurement (in arXiv:1505.05245 and arXiv:2007.11150), r²SCAN put the d states of Zn and Cd 1.6 to 3.2 eV too high.", "Energies are from the Fermi level, and states are counted down to −12 eV, or −17 for Zn 3d. A shell may have gaps between its marks, so its centre is a mean and needn't be a level. Weight in a distant band can pull a mark far out, and the centre too.", "Densities of states are of both spins, and are converged to about 5%, except beside narrow peaks and in dips. Those at the Fermi level are averaged over about 0.1 eV, so beside a steep edge they take in its tail."], "caution": "Some of these results are doubtful; see the notes after them.", "values": {"filled_shells": {"Pd 4d": {"electrons_per_atom": 9.6, "centre_eV": -3.42, "lower_mark_eV": -5.5, "upper_mark_eV": -1.9}, "Cu 3d": {"electrons_per_atom": 9.8, "centre_eV": -3.29, "lower_mark_eV": -4.4, "upper_mark_eV": -2.4}, "Zn 3d": {"electrons_per_atom": 10.0, "centre_eV": -7.84, "lower_mark_eV": -8.5, "upper_mark_eV": -7.3}}, "states_at_the_fermi_level_per_eV_per_atom": 0.26, "mean_states_per_eV_per_atom_in_ranges_from_the_fermi_level": {"−1.5 to 0 eV": 0.29, "−0.3 to 0 eV": 0.27, "0 to 0.3 eV": 0.25, "0 to 1.5 eV": 0.24}, "shares_at_the_fermi_level_percent": {"Pd 4d": 10, "Cu 3d": 2, "Zn 3d": 2, "the rest": 86}, "states_at_the_fermi_level_per_eV_per_atom_of_its_element": {"Pd 4d": 0.16, "Cu 3d": 0.068, "Zn 3d": 0.006}}, "structure": {"cell": {"a": 4.753, "b": 6.128, "c": 5.789, "alpha": 84.09, "beta": 84.9, "gamma": 83.37}, "sites": [["Pd", "2i", 0.2515, 0.5941, 0.8965], ["Cu", "1a", 0, 0, 0], ["Zn", "1h", 0.5, 0.5, 0.5], ["Zn", "2i", 0.0059, 0.6708, 0.3206], ["Zn", "2i", 0.2448, 0.2536, 0.2416], ["Zn", "2i", 0.2495, 0.9252, 0.5842], ["Zn", "2i", 0.4985, 0.8308, 0.1606]], "relaxed_in": "r²SCAN", "starting_structure": "a calculated one from the Alexandria database"}, "ground_state": {"method": "r²SCAN", "program": "our DFT code", "energy_above_hull_meV_per_atom": 76, "magnetic_order": "none"}, "notes_on_the_results": {"notes": ["Within 1.5 eV of the Fermi level the density of states, per eV and atom and averaged over about 0.1 eV, is highest (0.36) at the lower end of that range. Within 1.5 eV of the Fermi level it is lowest (0.20) at +0.95 eV.", "The rest of the states lies in shells that aren't named, such as most elements' outer s, or in no orbital, as between the atoms. At the Fermi level it is so large that the named shells are a poor description. Most metals' empty p shells aren't projected on, so their neighbours' counts and shares take in part of that weight.", "The remaining notes are on the crystal's structure and ground state.", "Started from a learned potential's guess instead, DFT relaxes the crystal into another form, with space group P-1 and 13.75 Å³ per atom, which is 14 meV per atom lower, and which the energy above the hull doesn't count."]}, "run_times": {"this_property": ["Our DFT code, r²SCAN single point with density of states (12 atoms, 288 k-points, 1,848-point k-mesh for the density of states): 62 s on 16 vCPUs (AMD EPYC)."]}}